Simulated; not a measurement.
{"formula": "C6H12N4O6", "space_group": "P2_1/c", "property": "Bader charges", "method": {"name": "r²SCAN+rVV10, with Bader's analysis of the density", "program": "our DFT code", "known_error": "In our tests on over 100 crystals, our DFT code's and VASP's mean charges of an element differed by 0.01 e in the median, and by about 0.3 e at most, in perchlorates, where our DFT code's match a calculation with all the electrons."}, "notes": ["Sites are numbered by element in the order of the structure's list, and are given only where an element's atoms differ by 0.05 e or more.", "A Bader charge is not an oxidation state: in a salt it's usually smaller, and in an alloy it also counts how the atoms share the space.", "Our own script averages the atoms' charges, and gives any maximum of the density on a bond between two like atoms of a non-metal or metalloid to those atoms.", "The remaining notes are on the crystal's structure and ground state.", "In a crystal of molecules, the gap in r²SCAN+rVV10 was typically 35 to 45% narrower than by G₀W₀ in our tests."], "structure": {"cell": {"a": 5.857, "b": 7.202, "c": 12.239, "beta": 97.91}, "sites": [["C", "4e", 0.0998, 0.028, 0.0279], ["C", "4e", 0.2624, 0.5474, 0.1296], ["C", "4e", 0.2643, 0.1401, 0.9746], ["H", "4e", 0.0513, 0.5711, 0.9085], ["H", "4e", 0.0784, 0.0991, 0.7304], ["H", "4e", 0.1471, -0.0078, 0.1141], ["H", "4e", 0.416, 0.5639, 0.2906], ["H", "4e", 0.4469, 0.7194, -0.0026], ["H", "4e", 0.4379, 0.1706, 0.3077], ["O", "4e", 0.2328, 0.1773, 0.8755], ["O", "4e", 0.2713, 0.6012, 0.0318], ["O", "4e", 0.4451, 0.1935, 0.0421], ["N", "4e", 0.0829, 0.0528, 0.6528], ["N", "4e", 0.4335, 0.587, 0.211]], "relaxed_in": "r²SCAN+rVV10", "starting_structure": "a measured one from the Crystallography Open Database"}, "values": {"mean_charges_e": {"C": 1.24, "H": 0.45, "O": -1.26, "N": -1.33}, "charges_of_unlike_sites_e": {"C1": -0.01, "C2": 2.04, "C3": 1.69, "H1": 0.51, "H2": 0.48, "H3": 0.1, "H4": 0.47, "H5": 0.67, "H6": 0.5}, "mean_basin_volumes_Å3": {"C": 6.6, "H": 3.3, "O": 16.0, "N": 18.0}}, "ground_state": {"method": "r²SCAN+rVV10", "program": "our DFT code", "energy_above_hull_meV_per_atom": 96, "magnetic_order": "none"}, "notes_on_the_results": {"notes": ["The basins leave out 3% of the cell, where the density is under 0.001 electrons per bohr³.", "The remaining notes are on the crystal's structure and ground state.", "Its volume ends 7% smaller and its cell's b ends 9% shorter than in the measured structure from which it began. The calculation leaves out thermal and zero-point expansion."]}, "run_times": {"this_property": ["Our DFT code, r²SCAN+rVV10 single point with Bader charges (56 atoms, 90 k-points): 29 s on 16 vCPUs (Intel Xeon)."]}}